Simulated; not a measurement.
{"series": "on hydroxylated α-Al₂O₃(0001), with 15.3 bridging OH per nm²: HfCl₄ loses one Cl after another, the first as it arrives from the gas", "what_changes": "the number of ligands already lost", "about": "These values are gathered from the members' own records, and the series may have further members that aren't given here. A pair of members is compared in the methods that have both. The methods disagree on it if two put it in opposite orders, each by more than any stated margin, and it's otherwise too close to tell if one is within that margin. Signs are counted likewise. A percentage is null where the mean size is within the margin. Agreement between methods doesn't show that they're right.", "quantities": [{"quantity": "the barrier from the lowest earlier minimum on the surface to the saddle, in eV"}, {"quantity": "the largest rise on the whole way from the reactants to the products, any desorption included, in eV", "methods_and_checks": ["Plane-wave PAW DFT on slabs in the DFT code, with no zero-point terms. A learned potential proposed the structures, r²SCAN+rVV10 converged them, and any other method is a single point on those. This sort of step missed our check against measurements. Against 4 measured apparent activation energies, of silanes with silica's OH and of water with Al–CH₃, with zero-point terms added, r²SCAN+rVV10 was off by 0.27 eV on average (31% of their mean size), and too low in 2. On the same structures the error was 0.26 eV (30%) in HSE06-D3(BJ), 0.28 eV (33%) in rev-vdW-DF2, 0.48 eV (56%) in RPBE. Of 5 differences over 0.3 eV between those cases, r²SCAN+rVV10 had the right sign in 3, and was off by 0.45 eV (55%) on average. One reference was measured in supercritical CO₂, and one is our slope through two measured rates. No barrier of a metal precursor, or on a nitride, was checked. As a rough test of energies, one molecule's ligand exchanges in r²SCAN+rVV10 released this share of a whole cycle's measured heat, which includes the film's condensation: 72% for Al₂O₃. RPBE has no dispersion term, so can put a state that dispersion binds, as it does a large adsorbed molecule, far too high. The methods' agreement is therefore also counted without it."], "members": [{"member": "0", "note": "Its own record lists a doubt.", "r²SCAN+rVV10": 1.09, "HSE06-D3(BJ)": 1.15, "rev-vdW-DF2": 1.01, "RPBE": 0.95, "ωB97M-V": 1.2}, {"member": "1", "note": "Its own record lists a doubt. Its largest rise ends at a product far above its lowest.", "r²SCAN+rVV10": 2.18, "HSE06-D3(BJ)": 2.17, "rev-vdW-DF2": 2.01, "RPBE": 1.67, "ωB97M-V": 2.2}, {"member": "2", "note": "Its own record lists a doubt. Its step draws two distant sites together, and its energies may be far lower at a closer pair. Its largest rise ends at a product far above its lowest.", "r²SCAN+rVV10": 2.42, "HSE06-D3(BJ)": 2.4, "rev-vdW-DF2": 2.21, "RPBE": 1.66, "ωB97M-V": 2.44}], "agreement": {"margin": 0.03, "all methods but RPBE": {"on_each_member's_sign": {"agree": 3, "disagree": 0}, "on_each_pair's_order": {"agree": 3, "disagree": 0}}, "all methods": {"on_each_member's_sign": {"agree": 3, "disagree": 0}, "on_each_pair's_order": {"agree": 2, "disagree": 0, "too_close_to_tell": 1}}, "HSE06-D3(BJ) against r²SCAN+rVV10": {"on_each_member's_sign": {"agree": 3, "disagree": 0}, "on_each_pair's_order": {"agree": 3, "disagree": 0}, "mean_difference": 0.01, "mean_absolute_difference_as_percent_of_the_mean_size": 1.6, "mean_absolute_difference_in_changes_between_members_as_percent_of_their_mean_size": 6.0}, "rev-vdW-DF2 against r²SCAN+rVV10": {"on_each_member's_sign": {"agree": 3, "disagree": 0}, "on_each_pair's_order": {"agree": 3, "disagree": 0}, "mean_difference": -0.153, "mean_absolute_difference_as_percent_of_the_mean_size": 8.1, "mean_absolute_difference_in_changes_between_members_as_percent_of_their_mean_size": 9.8}, "ωB97M-V against r²SCAN+rVV10": {"on_each_member's_sign": {"agree": 3, "disagree": 0}, "on_each_pair's_order": {"agree": 3, "disagree": 0}, "mean_difference": 0.05, "mean_absolute_difference_as_percent_of_the_mean_size": 2.6, "mean_absolute_difference_in_changes_between_members_as_percent_of_their_mean_size": 6.8}, "RPBE against r²SCAN+rVV10": {"on_each_member's_sign": {"agree": 3, "disagree": 0}, "on_each_pair's_order": {"agree": 2, "disagree": 0, "too_close_to_tell": 1}, "mean_difference": -0.47, "mean_absolute_difference_as_percent_of_the_mean_size": 24.8, "mean_absolute_difference_in_changes_between_members_as_percent_of_their_mean_size": 46.6}}}, {"quantity": "the reaction energy, in eV", "methods_and_checks": ["Plane-wave PAW DFT on slabs in the DFT code, with no zero-point terms. A learned potential proposed the structures, r²SCAN+rVV10 converged them, and any other method is a single point on those. This sort of step missed our check against measurements. Against 4 measured apparent activation energies, of silanes with silica's OH and of water with Al–CH₃, with zero-point terms added, r²SCAN+rVV10 was off by 0.27 eV on average (31% of their mean size), and too low in 2. On the same structures the error was 0.26 eV (30%) in HSE06-D3(BJ), 0.28 eV (33%) in rev-vdW-DF2, 0.48 eV (56%) in RPBE. Of 5 differences over 0.3 eV between those cases, r²SCAN+rVV10 had the right sign in 3, and was off by 0.45 eV (55%) on average. One reference was measured in supercritical CO₂, and one is our slope through two measured rates. No barrier of a metal precursor, or on a nitride, was checked. As a rough test of energies, one molecule's ligand exchanges in r²SCAN+rVV10 released this share of a whole cycle's measured heat, which includes the film's condensation: 72% for Al₂O₃. RPBE has no dispersion term, so can put a state that dispersion binds, as it does a large adsorbed molecule, far too high. The methods' agreement is therefore also counted without it."], "members": [{"member": "0", "note": "Its own record lists a doubt.", "r²SCAN+rVV10": -1.88, "HSE06-D3(BJ)": -2.15, "rev-vdW-DF2": -1.69, "RPBE": -0.61, "ωB97M-V": -2.07}, {"member": "1", "note": "Its own record lists a doubt. Its largest rise ends at a product far above its lowest.", "r²SCAN+rVV10": 1.58, "HSE06-D3(BJ)": 1.58, "rev-vdW-DF2": 1.46, "RPBE": 1.01, "ωB97M-V": 1.6}, {"member": "2", "note": "Its own record lists a doubt. Its step draws two distant sites together, and its energies may be far lower at a closer pair. Its largest rise ends at a product far above its lowest.", "r²SCAN+rVV10": 1.56, "HSE06-D3(BJ)": 1.55, "rev-vdW-DF2": 1.39, "RPBE": 0.91, "ωB97M-V": 1.59}], "agreement": {"margin": 0.03, "all methods but RPBE": {"on_each_member's_sign": {"agree": 3, "disagree": 0}, "on_each_pair's_order": {"agree": 2, "disagree": 0, "too_close_to_tell": 1}}, "all methods": {"on_each_member's_sign": {"agree": 3, "disagree": 0}, "on_each_pair's_order": {"agree": 2, "disagree": 0, "too_close_to_tell": 1}}, "HSE06-D3(BJ) against r²SCAN+rVV10": {"on_each_member's_sign": {"agree": 3, "disagree": 0}, "on_each_pair's_order": {"agree": 2, "disagree": 0, "too_close_to_tell": 1}, "mean_difference": -0.0933, "mean_absolute_difference_as_percent_of_the_mean_size": 5.6, "mean_absolute_difference_in_changes_between_members_as_percent_of_their_mean_size": 7.8}, "rev-vdW-DF2 against r²SCAN+rVV10": {"on_each_member's_sign": {"agree": 3, "disagree": 0}, "on_each_pair's_order": {"agree": 2, "disagree": 0, "too_close_to_tell": 1}, "mean_difference": -0.0333, "mean_absolute_difference_as_percent_of_the_mean_size": 9.6, "mean_absolute_difference_in_changes_between_members_as_percent_of_their_mean_size": 10.4}, "ωB97M-V against r²SCAN+rVV10": {"on_each_member's_sign": {"agree": 3, "disagree": 0}, "on_each_pair's_order": {"agree": 2, "disagree": 0, "too_close_to_tell": 1}, "mean_difference": -0.0467, "mean_absolute_difference_as_percent_of_the_mean_size": 4.8, "mean_absolute_difference_in_changes_between_members_as_percent_of_their_mean_size": 6.4}, "RPBE against r²SCAN+rVV10": {"on_each_member's_sign": {"agree": 3, "disagree": 0}, "on_each_pair's_order": {"agree": 2, "disagree": 0, "too_close_to_tell": 1}, "mean_difference": 0.0167, "mean_absolute_difference_as_percent_of_the_mean_size": 49.6, "mean_absolute_difference_in_changes_between_members_as_percent_of_their_mean_size": 55.5}}}]}